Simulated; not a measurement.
{"formula": "CaLaIn2", "space_group": "P4/mmm", "property": "optical response and colour of a metal", "method": {"name": "r²SCAN", "program": "dft", "known_error": "In our tests on 21 metals, its reflectance near 633 nm missed the measured one by 4 percentage points in the median, but by 19 to 28 in copper, TiN and AuAl₂, and in an earlier test by 38 in VN."}, "notes": ["The spectrum is that of independent particles, without local fields or spin–orbit coupling. The free electrons' damping isn't calculated, but taken as 0.1 eV. The transitions between bands are smeared by 0.1 eV, and their lifetimes, which would smooth peaks and dips, are left out.", "A reflectance is a flat surface's at normal incidence, and the colour is that of its mirror reflection in daylight. They and ε are means over polarisations. The film is free-standing and has that mean ε, and the sunlight is AM1.5G. The sphere is far smaller than the wavelength, and a value for a range is a mean over photon energy.", "r²SCAN misplaces the f levels of La, so the transitions from or to them are unreliable.", "The lowest plasmon is taken as the first energy at which ε₁ rises through zero with an ε₂ under 2, or under 5 if that zero is sharp. The strongest peak of energy loss can lie far higher. Over 8 eV ε₁ often grazes zero, so the plasmon can be many eV wide, and another zero could have counted. Its energy hasn't been tested against measurement."], "values": {"unscreened_plasma_energy_of_free_electrons_eV": 4.09, "least_unscreened_plasma_energy_over_polarisations_eV": 3.76, "polarisation_of_plasmon_and_onset": "along c", "lowest_plasmon_eV": 10.15, "interband_onset_eV": null, "reflectance_percent": {"450 nm": 60, "550 nm": 64, "633 nm": 62, "650 nm": 62}, "permittivity_at_633_nm": {"ε1": -7.0, "ε2": 23}, "interband_ε2": {"0.5 eV": 50, "0.75 eV": 12, "1 eV": 21, "1.25 eV": 27, "1.5 eV": 28, "2 eV": 22, "3 eV": 7.5, "5 eV": 5.4}, "plasmonic_quality_−ε1/ε2_at_633_nm": 0.3, "colour_CIELAB": {"L*": 84, "a*": -3, "b*": 3, "C*": 4}, "sunlight_absorbed_by_an_opaque_piece_percent": 39, "daylight_through_a_10_nm_film_percent": 22, "width_of_hyperbolic_range_eV": 0.0, "absorption_of_a_small_sphere_in_water_um2_per_um3": {"400 to 700 nm": 20, "700 to 1350 nm": 5.1}, "mean_interband_ε2_from_800_to_2500_nm": 24}, "structure": {"cell": {"a": 5.481, "c": 4}, "sites": [["Ca", "1a", 0, 0, 0], ["La", "1c", 0.5, 0.5, 0], ["In", "2e", 0, 0.5, 0.5]], "relaxed_in": "r²SCAN", "starting_structure": "a calculated one from the Alexandria database"}, "ground_state": {"method": "r²SCAN", "program": "dft", "energy_above_hull_meV_per_atom": 18, "magnetic_order": "none"}, "notes_on_the_results": {"notes": ["The free electrons' plasma energy is 4.09 eV (3.8 across c and 4.7 along c). The plasmon is given for light polarised along c, where the crystal conducts best. That polarisation's ε₁ first rises through zero at 0.94 eV, but with an ε₂ of 13 that is too damped to count as a plasmon. The lowest zero that is sharp, or has little loss, is the plasmon at 10.15 eV.", "Up to 8 eV, the mean ε₂ of the transitions between bands has local peaks of 29 at 1.4 eV, 8.7 at 3.9 eV and 5.8 at 5.4 eV. For light polarised along c, the ε₂ of the transitions between bands is already over 1 at 0.3 eV, the lowest energy that is looked at, so no onset is given. A clear window, in which it stays under 1 just above the plasmon, is looked for only where the plasmon lies under 5 eV.", "At 633 nm, depending on the polarisation, it reflects 60% across c and 65% along c, a contrast of 5 points.", "Between 0.5 and 5 eV, a small sphere of it in water absorbs with its most prominent peak at 4.53 eV, where its cross-section for each volume is 113 μm² per μm³ and ε is −2.9 + 4.0i for the polarisation that absorbs most. The sphere's plasmon needs ε₁ near −3.5 and a small ε₂.", "From 1.43 eV to 1.68 eV, ε₁ is negative for one polarisation and positive for another, and that is the widest of several such stretches. But to count as hyperbolic it has to be larger in size than ε₂ in both, and no such range is 0.05 eV wide. Within that stretch it comes nearest at 1.62 eV, where ε is −0.68 + 26i across c and 0.87 + 31i along c.", "The remaining notes are on the crystal's structure and ground state.", "The crystal's relaxation began in space group Cmmm with 4 atoms in the primitive cell, and ended within 0.03 Å of the higher symmetry of space group P4/mmm.", "Another structure of this formula, one built by analogy with a form of CaCeIn₂, in space group Fm-3m, lies 11 meV per atom below the crystal."]}, "run_times": {"this_property": ["r²SCAN single point with independent-particle optics (4 atoms, 512 k-points, 76 bands, k·p interpolation between the k-points): 83 s on 4 vCPUs (Intel Xeon)."]}}